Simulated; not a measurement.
{"formula": "AgPdF3", "space_group": "P2_1/m", "property": "orbital make-up of the electronic states", "method": {"name": "r²SCAN, with Löwdin's projections of the states", "program": "our DFT code", "known_error": "In our tests on 61 crystals, our DFT code and VASP agreed within 0.05 eV on a centre and 1 point on a share nine times in ten, but another choice of orbitals often changes a share by 10 to 60% of itself, and typically moves a centre by 0.1 eV, or by 0.3 for an early metal's d and 0.7 for a metal's p."}, "notes": ["Our DFT code projects the states on free atoms' orbitals, made orthogonal by Löwdin's method, and our own script averages over energy, so counts and shares are approximate.", "A shell's centre is the mean energy of the middle 80% of its filled states, over all its element's atoms, and its marks are the means around their 10% and 90% points. Its count includes its share of the bonds, so a formally empty shell has one too.", "What a shell has below the lowest energy that is counted, as in the 2s bands of N, O and F, is left out, so its count can be short.", "Energies are from the valence-band top, and states are counted down to −12 eV. A shell may have gaps between its marks, so its centre is a mean and needn't be a level. Weight in a distant band can pull a mark far out, and the centre too.", "The shares of the highest filled and the lowest empty state are means over any states that are degenerate with them. Those within 0.3 eV can differ, since a flatter band nearby can outweigh that state.", "The rest of the states lies in shells that aren't named, such as most elements' outer s, or in no orbital, as between the atoms. Most metals' empty p shells aren't projected on, so their neighbours' counts and shares take in part of that weight.", "The remaining notes are on the crystal's structure and ground state.", "r²SCAN puts Cu's and Ag's filled d levels too high, so such a compound's gap is typically 1 to 2 eV too narrow, and can close."], "values": {"filled_shells": {"Ag 4d": {"electrons_per_atom": 9.9, "centre_eV": -1.6, "lower_mark_eV": -3.3, "upper_mark_eV": -0.7}, "Pd 4d": {"electrons_per_atom": 8.4, "centre_eV": -2.33, "lower_mark_eV": -6.3, "upper_mark_eV": -0.7}, "F 2p": {"electrons_per_atom": 5.6, "centre_eV": -4.81, "lower_mark_eV": -6.6, "upper_mark_eV": -2.0}}, "shares_within_0.3_eV_of_the_valence_band_top_percent": {"Pd 4d": 41, "Ag 4d": 41, "F 2p": 15, "the rest": 4}, "shares_within_0.3_eV_of_the_conduction_band_bottom_percent": {"Pd 4d": 62, "F 2p": 25, "Ag 4d": 2, "the rest": 11}, "shares_of_the_highest_filled_state_percent": {"Pd 4d": 47, "Ag 4d": 36, "F 2p": 13, "the rest": 3}, "shares_of_the_lowest_empty_state_percent": {"Pd 4d": 65, "F 2p": 21, "Ag 4d": 2, "the rest": 12}}, "structure": {"cell": {"a": 4.33, "b": 6.733, "c": 4.87, "beta": 96.83}, "sites": [["Ag", "2e", 0.3366, 0.25, 0.413], ["Pd", "2a", 0, 0, 0], ["F", "2e", 0.8316, 0.25, 0.8203], ["F", "4f", 0.2878, 0.5182, 0.7202]], "relaxed_in": "r²SCAN", "starting_structure": "a calculated one from the Alexandria database"}, "ground_state": {"method": "r²SCAN", "program": "our DFT code", "energy_above_hull_meV_per_atom": 7, "magnetic_order": "none"}, "run_times": {"this_property": ["Our DFT code, r²SCAN single point with density of states (10 atoms, 210 k-points, 1,404-point k-mesh for the density of states): 19 s on 16 vCPUs (AMD EPYC)."]}}